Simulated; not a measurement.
{"formula": "La6Co13Bi", "space_group": "I4/mcm", "property": "magnetic ground state among collinear orders", "method": {"name": "r²SCAN", "program": "dft", "known_error": "On metals of V to Ni other than oxides and halides in our tests, it told rightly whether a magnet has a net moment or is an antiferromagnet in 82 of 96, made strong magnets' net moments 14% too large on average, and gave moments to 13 of 22 that have no magnetic order. Its competing phases and elements may have used any of our builds. Put on one zero, their energies agreed within 0.13 meV per atom in nine of ten, but about one magnetic run in fifty ended in another state."}, "notes": ["The moments are spins alone, and a site's is that within a sphere whose radius is about 0.4 of its atom's shortest bond.", "A label such as La1 counts that element's sites, in the structure's order.", "The values with spin–orbit coupling rest on a further run, with no atom moved and the spins started along c. All the others leave it out.", "Moments that are too large can reverse the polarisation's sign, as they do in iron.", "r²SCAN puts the magnetic metals Cr, Fe and Co too low in energy beside many of their compounds, so one that has been made can seem unstable, most of all where that element is among its competing phases.", "In our tests r²SCAN made most magnetic metals' net moments too large, a few by over half. A weak moment can be several times too large, and even a large one may not be real."], "caution": "Some of these results are doubtful; see the notes after them.", "values": {"magnetic_order": "ferromagnetic", "kind_of_order_is_decided_in_this_method": true, "net_moment_μB_per_formula_unit": 20.27, "magnetisation_T": 0.62, "site_moments_μB": {"La1": -0.27, "La2": -0.04, "Co1": 1.55, "Co2": 1.8, "Co3": 1.89, "Co4": 1.84, "Bi": -0.03}, "spin_polarisation_at_fermi_level_percent": -38, "with_spin_orbit": {"sizes_of_spin_moments_μB": {"La": {"from": 0.04, "to": 0.27}, "Co": {"from": 1.55, "to": 1.88}}, "net_spin_moment_μB_per_formula_unit": 20.27}, "without_it_on_the_same_k_points": {"sizes_of_spin_moments_μB": {"La": {"from": 0.04, "to": 0.27}, "Co": {"from": 1.55, "to": 1.89}}, "net_spin_moment_μB_per_formula_unit": 20.27}, "list_of_orders": [{"order": "parallel spins", "energy_meV_per_magnetic_atom": 0}, {"order": "spins opposed in none of the Co1–Co2 pairs at 2.37 Å, none of the Co1–Co3 pairs at 2.42 Å, none of the Co2–Co4 pairs at 2.45 Å and all of the Co3–Co3 pairs at 8.10 Å", "energy_meV_per_magnetic_atom": 14.2}, {"order": "spins opposed in none of the Co1–Co2 pairs at 2.37 Å, half of the Co1–Co3 pairs at 2.42 Å, none of the Co2–Co4 pairs at 2.45 Å and all of the Co3–Co3 pairs at 8.10 Å", "energy_meV_per_magnetic_atom": 108}, {"order": "spins opposed in all of the Co1–Co2 pairs at 2.37 Å, all of the Co1–Co3 pairs at 2.42 Å, all of the Co2–Co4 pairs at 2.45 Å and none of the Co3–Co3 pairs at 8.10 Å", "energy_meV_per_magnetic_atom": 198}]}, "structure": {"cell": {"a": 7.995, "c": 23.976}, "sites": [["La", "8f", 0, 0, 0.1011], ["La", "16l", 0.1539, 0.6539, 0.1807], ["Co", "4d", 0, 0.5, 0], ["Co", "16k", 0.0636, 0.2108, 0], ["Co", "16l", 0.1133, 0.6133, 0.4146], ["Co", "16l", 0.1787, 0.6787, 0.0539], ["Bi", "4a", 0, 0, 0.25]], "relaxed_in": "r²SCAN", "starting_structure": "a calculated one from the Materials Project"}, "ground_state": {"method": "r²SCAN", "program": "dft", "energy_above_hull_meV_per_atom": 19}, "notes_on_the_results": {"notes": ["By their coarse meshes of k-points, the list's energies can be several meV off.", "The polarisation is averaged over about 0.1 eV, and is negative since it favours the minority spin.", "The opposed moments on La are too small to count in the order's name, and over 0.5 μB they would make it ferrimagnetic.", "This is the lowest state found from 31 collinear starts. The list's distances and energies, per Co, are from rougher runs with fewer k-points, on the structure relaxed from parallel spins. With the two compared states relaxed and with the full k-points, the best other state lies 12.0 meV per Co higher. The list leaves out further states, from +189 up."]}}